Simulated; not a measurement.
{"material": "amorphous Hf₅₀Ta₅₀ oxide", "nominal_atomic_percent": {"Hf": 15.38, "O": 69.23, "Ta": 15.38}, "how_its_cells_were_made": "The learned potential PET-MAD-S 1.6 cooled 6 melts of about 104 atoms (starting temperature 4500 K) at 98 to 99 K/ps, with its pressure corrected to DFT's, to 45% of their starting temperature, and then to 300 K in a few ps. VASP, in r²SCAN+rVV10 without spin, then relaxed each glass's atoms and volume at 0 K. Springs kept the hot anions from pairing. So fast a quench leaves more disorder than a real glass has, and the composition may really crystallise or unmix.", "cell": "Number 6 of 6. One cell's values scatter about the glass's.", "atoms_in_the_cell": {"Hf": 16, "O": 72, "Ta": 16}, "structure": {"method": "A learned potential's quench, last relaxed in r²SCAN+rVV10 by our DFT code.", "cubic_cell_side_angstrom": 11.149, "positions_angstrom": {"Hf": [[3.25, 10.28, 6.48], [7.87, 2.69, 4.87], [2.46, 0.65, 9.02], [2.22, 2.6, 0.45], [5.0, 3.29, 9.87], [10.76, 10.99, 10.85], [5.3, 4.69, 6.18], [7.66, 8.34, 2.2], [8.13, 10.05, 5.57], [10.91, 3.88, 6.36], [8.95, 9.21, 8.76], [8.6, 6.14, 5.64], [8.58, 1.56, 8.62], [10.26, 7.28, 11.09], [6.58, 7.2, 10.32], [3.76, 8.41, 9.13]], "O": [[6.87, 8.97, 0.44], [2.28, 7.17, 8.68], [8.1, 4.34, 2.06], [6.78, 6.5, 1.24], [4.87, 6.7, 5.85], [2.99, 7.04, 1.85], [4.37, 4.97, 10.87], [4.31, 0.67, 8.04], [4.67, 7.88, 10.96], [1.47, 0.85, 10.85], [4.38, 1.94, 3.05], [10.8, 8.37, 7.67], [6.32, 8.8, 5.33], [3.28, 9.7, 1.66], [2.6, 4.23, 1.74], [4.11, 10.26, 10.3], [8.21, 8.33, 6.85], [9.42, 0.56, 1.09], [10.18, 9.92, 5.49], [10.11, 3.0, 8.07], [9.84, 7.43, 4.74], [8.84, 11.04, 9.76], [0.87, 3.65, 10.53], [1.31, 9.9, 5.94], [5.75, 2.55, 5.53], [10.78, 0.26, 3.46], [6.8, 4.6, 4.66], [9.75, 5.15, 11.15], [9.39, 7.71, 1.63], [8.57, 7.47, 9.9], [10.44, 9.12, 10.18], [7.45, 6.93, 3.79], [9.24, 11.01, 7.35], [1.26, 7.01, 5.94], [7.02, 6.04, 6.9], [5.4, 4.12, 2.11], [3.63, 3.91, 5.34], [0.67, 3.78, 4.6], [0.88, 4.65, 7.91], [10.9, 6.2, 9.4], [7.77, 2.28, 6.88], [4.22, 2.22, 0.48], [0.95, 8.41, 3.42], [0.21, 0.32, 8.73], [1.96, 0.84, 7.04], [9.13, 2.93, 10.22], [6.83, 8.81, 8.84], [6.73, 10.92, 6.86], [2.49, 9.84, 8.39], [9.15, 4.19, 5.36], [6.65, 2.82, 0.19], [4.42, 0.54, 5.58], [5.56, 8.76, 2.66], [3.12, 2.55, 9.55], [7.21, 1.88, 2.92], [4.87, 6.18, 3.25], [6.56, 1.76, 8.99], [5.28, 6.93, 8.68], [10.86, 1.7, 5.88], [4.58, 8.96, 7.33], [1.04, 7.5, 0.36], [5.16, 3.73, 7.89], [8.24, 9.93, 3.35], [0.91, 2.26, 1.96], [5.82, 0.14, 1.26], [3.53, 9.01, 4.78], [10.13, 5.8, 6.87], [2.06, 1.4, 4.4], [7.06, 5.13, 10.1], [0.56, 9.98, 1.14], [9.57, 2.43, 3.48], [8.27, 0.73, 4.86]], "Ta": [[3.9, 5.45, 1.51], [8.09, 4.17, 0.14], [5.85, 1.34, 7.17], [9.04, 0.57, 2.91], [0.23, 8.38, 5.12], [1.71, 8.62, 1.71], [3.74, 2.12, 4.75], [5.74, 1.95, 1.69], [0.38, 2.12, 3.71], [4.94, 9.64, 0.72], [0.69, 6.79, 7.78], [10.72, 4.26, 9.5], [0.06, 0.09, 6.78], [6.7, 5.37, 2.84], [6.25, 7.86, 7.21], [4.92, 7.95, 4.28]]}}, "density": {"method": "The volume that VASP's r²SCAN+rVV10 gave after the learned potential's quench.", "known_error": "It was 4% from the measured density (root mean square) in 45 oxide glasses and dense films.", "g_per_cm3": 8.27}, "thermal_conductivity": {"method": "Calculated by the harmonic theory of Allen and Feldman, in r²SCAN+rVV10 without spin, by our plane-wave PAW DFT code. That relaxed the cell's atoms again at its volume, to 0.003 eV/Å, and found its force constants by perturbation theory, at 500 eV and Γ. They were interpolated to 4×4×4 wavevectors, with the long-ranged forces of the Born charges. A mode's diffusivity sums its couplings to the others by the heat flux, and we gave that sum's delta function a Gaussian's standard deviation of 1.1 meV, which is four spacings of the lower half of the modes. The modes have Bose–Einstein statistics, and the structure is frozen at every temperature. Anharmonicity, the long free paths of sound waves, any electrons' heat and a film's interfaces are left out.", "known_error": "It usually reads low, and it failed its check on films. For about 55 bulk oxide glasses at room temperature, it gave a median 0.8 of the measured value, and 0.65 to 1.1 for eight in ten. About a quarter of those were measured as diffusivities, which we multiplied by our own heat capacities. For 19 oxide and nitride films the median was 0.8 too, but that range was 0.5 to 1.6, and it predicted the changes between one laboratory's films no better than assuming none. In–Zn and In–Ga–Zn oxides read 0.45 to 0.75, and no oxide of Hf or Zr could be checked. Other temperatures are nearly unchecked, and the cold values can be much lower still, as Si₃N₄'s was at 100 K.", "at_300_k_w_per_m_k": 0.702, "along_x_y_and_z_at_300_k_w_per_m_k": [0.685, 0.671, 0.75], "by_temperature_w_per_m_k": {"100 K": 0.358, "150 K": 0.483, "200 K": 0.578, "250 K": 0.649, "300 K": 0.702, "400 K": 0.771, "500 K": 0.811, "600 K": 0.835}}, "dielectric_response": {"method": "Perturbation theory in r²SCAN+rVV10 by our DFT code, on a shifted 2×2×2 mesh, with the ions' part from the harmonic modes at Γ. One soft mode can dominate that part in a cell.", "known_error": "These weren't themselves checked against measurements. In 356 oxide cells both constants were a median 2% above those of a method in VASP, whose static constant erred by about 25% against measured oxides. That one was 1.6 to 1.8 times too high for five of nine films with much La or Zr, and only 0.4 to 0.6 of the four highest measured constants, those of Nb₂O₅, SrTa₂O₆, LaLuO₃ and a bismuth borate.", "electronic_dielectric_constant": 4.22, "static_dielectric_constant": 17.0, "mean_born_charges_e": {"Hf": 5.12, "O": -2.43, "Ta": 5.8}}, "run_times": ["r²SCAN+rVV10 relaxation, perturbation theory with a field and Allen–Feldman sums in our DFT code (104 atoms): 780 s on 16 vCPUs (AMD EPYC)."]}